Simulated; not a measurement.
{"title": "Selective deposition: binding and first reactions of Et₂S₂ [diethyl disulfide] on amorphous SiO₂ with 4.1 OH per nm²", "series": [{"series": "Selective deposition: Et₂S₂ [diethyl disulfide] on each surface", "what_changes": "the surface"}, {"series": "Selective deposition: each inhibitor on amorphous SiO₂ with 4.1 OH per nm²", "what_changes": "the inhibitor"}], "method": {"slab": "The slab was cut from a glass that the learned potential PET-MAD-S 1.6 quenched from the melt, and that r²SCAN+rVV10 relaxed to zero stress. Its lower part is held, and the cut bonds there are capped with H or OH. That potential chose which silanols to condense, and annealed the top, and r²SCAN+rVV10 then chose among several forms. For this record DFT relaxed all but the 34 held atoms of the slab's 101 (Si₂₉H₁₂O₆₀), in a periodic cell of 12.05 by 12.04 Å at 91° (1.45 nm²) that is 32.5 Å high.", "dft": "Plane-wave PAW DFT, with a cutoff of 540 eV (around which the plane waves fade out), the Γ point alone, Gaussian smearing of 0.01 eV and a dipole correction. Each gas is one molecule in a box, at the same cutoff. Structures were converged on r²SCAN+rVV10's own forces, to 0.03 eV/Å unless a doubt says otherwise, by our optimiser, in which a learned potential only chooses the next point. Each energy is then a single point with a search for lower electronic states, magnetic ones included. The values in HSE06-D3(BJ), optB88-vdW, rev-vdW-DF2 and ωB97M-V are such single points on r²SCAN+rVV10's structures, and not those methods' own minima or saddles.", "search_for_poses": "Poses of the whole molecule were proposed by the learned potential PET-MAD-S 1.6.0 and another learned potential, from 240 starts and by brief heating. DFT relaxed 6 of the lowest. The bound state is the lowest that stayed whole, of those and of the reactions' own starts, and a lower one may exist.", "search_for_reactions": "None of the sorts of reaction that we search suits this molecule and face, so only its binding was calculated. That doesn't show that it can't react.", "states": "All of these are r²SCAN+rVV10's, unless a key names another method. An atom's number is its place in the cell, and a bonded neighbour is any atom within about 1.3 times the sum of the covalent radii, which at a saddle can be a mere contact. An imaginary wavenumber is from DFT's curvature along a direction that the optimiser's model gave, so its size is a lower limit. A slab's gap and edges are those of the whole thin slab at its k-points, surface states and underside included, so they aren't the material's own. Where a molecule has no bound empty level, its LUMO is a state of its box. The dipole is the whole cell's, and is positive where its positive end is on top. Positions are those of the molecule and the atoms that hold it, with the vacuum along +z."}, "known_errors": ["This method's transition states missed our check against measurements: r²SCAN+rVV10 put 18 of 19, mostly of small molecules on silicon and metals, lower against the gas than experiments do, and was off by 0.38 eV on average (76% of their mean size, or 3.7 decades in a rate at 250 °C), and rev-vdW-DF2 by 0.30 eV (59%). A second check judged r²SCAN+rVV10's mean errors by pass marks that we fixed beforehand. Its measurements are mostly of small molecules, and its desorptions mostly of weakly bound ones, near 200 K. The 55 free-energy barriers to desorption from metals were 22% off, mostly too high, which passes, but is no better than guessing one value for all (rev-vdW-DF2 was 30% off, mostly too low, and misses). Without Au and Ag r²SCAN+rVV10's error is 32%, which would miss. The 31 on bare oxides and graphite were 18% off, which passes (rev-vdW-DF2 was 29% off, and misses). The 20 prefactors of desorption were 1.5 decades off, mostly too high, which only just passes, but is no better than guessing one value for all. The 16 free-energy barriers to a first reaction on metals were 26% off, mostly too low, which misses (rev-vdW-DF2 was 26% off, mostly too low, and misses). The 14 free-energy barriers to a layer's decomposition on metals were 51% off, mostly too high, which misses, and is no better than guessing one value for all (rev-vdW-DF2 was 50% off, and misses). The worst was four times too high, in a perfect layer that left its fragments no free site, and 3 more layers gave no value. The 10 chances that a precursor reacts at a collision were 4.2 decades off, too high in 8, which misses, and is no better than guessing one value for all (rev-vdW-DF2 was 4.0 decades off, too high in 8, and misses). About half of those references are our estimates from the dose that saturates a face, whereas the calculation is for its best site. The 12 chances that H₂ or CH₄ reacts at a collision with a metal were 1.6 decades off, too high in 12, which passes (rev-vdW-DF2 was 1.0 decades off, too high in 10, and passes). The 43 full layers' densities were 27% off, which misses. On metals the outcome was right for 42 of 43 molecules that react on heating, and 18 of 27 that leave whole, which misses. Another 5 of its slowest cases hadn't ended. No rate was checked for a precursor of Mo, Ru or Hf, on a native oxide, or for any precursor on a layer.", "In r²SCAN+rVV10, 39 bound states moved by 0.02 eV on average (1% of the binding), and by 0.2 eV at most. The tops of 34 fastest reactions moved by 0.11 eV (11% of the barrier): four were lower by 0.1 to 0.5 eV, and three were higher, the worst by 0.8 and 1.2 eV. Once a slower reaction's top fell by 0.5 eV, which made it the fastest. Both searches share their potentials and their rules for sites, so they can miss the same path.", "Outside the rates, energies are electronic ones, extrapolated to no smearing, with no zero-point, thermal or entropy terms and no spin–orbit coupling. They hold for this slab and coverage, and the slab's size wasn't varied for this case.", "The face is one ideal slab, without steps, defects or impurities other than any that its description names, and it carries one such molecule in each cell.", "These are calculated steps on ideal slabs, and no forecast of whether or where a film grows, even where the methods agree. A rule that we built on such steps called 22 of 50 published cases of selective deposition rightly (44%), where always saying “no selectivity” gets 25.", "The SiO₂ slab isn't in its lowest form. The values here count from the slab as it was prepared, unless they say otherwise."], "doubts": ["This is one patch of 1.5 nm² of one glass, whose sites differ from each other and from other patches'. It has strained small rings, and hollows about 5 Å deep."], "binding": {"value": {"quantity": "adsorption energy, which is negative where it binds. With its sign turned it's the barrier to desorption, if none lies in the way of adsorption", "eV": {"r²SCAN+rVV10": -1.04, "HSE06-D3(BJ)": -1.19, "optB88-vdW": -1.28, "rev-vdW-DF2": -1.01, "ωB97M-V": -1.06}, "agreement": "The slab's 5 methods with dispersion agree on the sign, and span 0.27 eV, or 26% of r²SCAN+rVV10's value."}, "relaxed_poses_above_the_lowest_in_r²SCAN+rVV10_eV": "0.00, 0.01, 0.01, 0.01, 0.05, 0.30. These are the relaxations' own energies, before any search for a lower magnetic state.", "held_by": "2 hydrogen bonds between its S and the face's H", "shortest_distances_Å": {"its S to the face's H": 2.28}, "states": {"the surface alone": {"bonded_neighbours_Å": {"H93": "O92 0.96", "H101": "O100 0.96"}, "bader_charges_e": {"H93": 0.61, "H101": 0.62}, "gap_eV": {"r²SCAN+rVV10": 6.22, "HSE06-D3(BJ)": 7.34}, "band_edges_from_the_vacuum_eV": {"r²SCAN+rVV10": {"highest_filled": -8.15, "lowest_empty": -1.93}, "HSE06-D3(BJ)": {"highest_filled": -9.09, "lowest_empty": -1.75}}, "dipole_e_Å": -0.49}, "the free molecule": {"bonded_neighbours_Å": {"S104": "C103 1.83, S105 2.03", "S105": "C106 1.83, S104 2.03"}, "bader_charges_e": {"S104": -0.04, "S105": -0.04}, "homo_lumo_gap_eV": {"r²SCAN+rVV10": 4.8, "HSE06-D3(BJ)": 5.65}}, "the bound molecule": {"bonded_neighbours_Å": {"H93": "O92 0.98", "H101": "O100 0.97", "S104": "C103 1.84, S105 2.04", "S105": "C106 1.83, S104 2.04"}, "bader_charges_e": {"H93": 0.61, "H101": 0.62, "S104": -0.1, "S105": -0.05, "sum over the atoms from the gas": 0.09}, "gap_eV": {"r²SCAN+rVV10": 4.64, "HSE06-D3(BJ)": 5.43}, "dipole_e_Å": -0.44}}, "vibrations": {"method": "r²SCAN+rVV10, harmonic, with imaginary wavenumbers written as negative", "moving_atoms": "C4H10S2", "zero_point_energy_less_the_reactants_eV": 0.03, "wavenumbers_per_cm": [3135, 3127, 3100, 3098, 3097, 3080, 3034, 3031, 3028, 3022, 1497, 1485, 1480, 1472, 1448, 1446, 1397, 1390, 1289, 1285, 1261, 1259, 1073, 1066, 1046, 1046, 980, 973, 761, 760, 627, 615, 506, 374, 353, 288, 266, 205, 198, 136, 106, 89, 76, 64, 56, 51, 38, 26]}, "positions_Å": "O92 11.20 0.94 15.83; H93 12.08 1.34 15.71; O100 11.17 5.30 15.82; H101 12.00 4.82 15.98; C102 16.38 4.62 14.75; C103 15.93 4.47 16.18; S104 14.22 3.85 16.40; S105 14.25 1.99 15.56; C106 14.59 0.86 16.96; C107 15.91 1.11 17.67; H108 15.82 5.39 14.22; H109 16.27 3.68 14.20; H110 17.44 4.89 14.73; H111 16.58 3.81 16.74; H112 15.90 5.44 16.70; H113 13.74 0.91 17.65; H114 14.58 -0.12 16.48; H115 16.08 0.34 18.42; H116 15.90 2.08 18.18; H117 16.74 1.10 16.96"}, "rates": {"about": "Rates are by transition-state theory, from each named method's energies on r²SCAN+rVV10's structures, with a value for each temperature. The spread is the range of the methods' logarithms. rev-vdW-DF2 and optB88-vdW are close kin, so their agreement shows little. Gases are ideal, with their translation, rigid rotation, symmetry number and spin. Calculated vibrations are r²SCAN+rVV10's harmonic ones, of the whole molecule and of the surface's light atoms that it engages. A small imaginary one counts as real, and any under 50 cm⁻¹ is raised to that. Every site is taken to cover 0.2 nm², to match the calculated one, to ignore its neighbours and to trap each molecule that strikes it while it's empty. Desorption follows from that by detailed balance. “At once” marks a constant over kT/h, about 10¹³ s⁻¹, where this theory fails and no spread is given. Tunnelling, other conformers and a weakly bound molecule's free gliding are left out, so the spread isn't the whole error. These are single steps on an ideal face, and not rates of growth.", "celsius": [150, 250, 350, 450], "gas_pressure_Pa": 10, "log10_collisions_with_a_site_per_second": [4.4, 4.3, 4.3, 4.2], "the_whole_molecule": {"vibrations": "calculated", "entropy_of_adsorption_J_per_mol_K_at_250_C_and_1_bar": -169, "desorption": {"log10_prefactor_per_second_at_250_C": 16.9, "arrhenius_activation_energy_eV_at_250_C": {"r²SCAN+rVV10": 0.92, "rev-vdW-DF2": 0.89, "optB88-vdW": 1.17, "HSE06-D3(BJ)": 1.08, "ωB97M-V": 0.94}, "log10_rate_constant_per_second": {"r²SCAN+rVV10": [5.9, 8.1, 9.5, 10.5], "rev-vdW-DF2": [6.3, 8.4, 9.7, 10.7], "optB88-vdW": [3.0, 5.7, 7.5, 8.7], "HSE06-D3(BJ)": [4.1, 6.6, 8.2, 9.4], "ωB97M-V": [5.7, 7.9, 9.3, 10.3], "spread": [3.3, 2.7, 2.2, 2.0]}}, "log10_share_of_sites_taken_if_it_did_not_react": {"r²SCAN+rVV10": [-1.6, -3.7, -5.2, -6.2], "rev-vdW-DF2": [-2.0, -4.0, -5.4, -6.4], "optB88-vdW": [0.0, -1.4, -3.2, -4.5], "HSE06-D3(BJ)": [-0.2, -2.2, -3.9, -5.1], "ωB97M-V": [-1.4, -3.6, -5.0, -6.1], "spread": [2.0, 2.6, 2.2, 1.9]}}}, "run_times": ["placing of the adsorbate's starts, by geometry alone: 5 s on 4 vCPUs (AMD EPYC).", "relaxations with a learned potential, and not DFT, 2 runs (117 atoms): 2 to 64 s each on one shared H100.", "anneals by molecular dynamics, and relaxations with a learned potential, and not DFT (117 atoms): 27 s on one shared H100.", "search for poses with the learned potential PET-MAD-S 1.6.0 and D3 (117 atoms): 1,397 s on 16 vCPUs (AMD EPYC).", "r²SCAN+rVV10 relaxation, with the learned potential PET-MAD choosing the steps, 8 runs (101 to 117 atoms): 36 to 111 s each on 16 vCPUs (AMD EPYC, Intel Xeon).", "r²SCAN+rVV10 single point, with a search for lower electronic states, 3 runs (101 to 117 atoms): 47 to 55 s each on 16 vCPUs (AMD EPYC).", "r²SCAN+rVV10 relaxation of a molecule in the DFT code, with the learned potential PET-MAD choosing the steps (16 atoms): 34 s on 8 vCPUs (Intel Xeon).", "r²SCAN+rVV10 single point of a molecule in the DFT code, with a search for lower electronic states (16 atoms): 41 s on 8 vCPUs (Intel Xeon).", "r²SCAN+rVV10 force constants by finite differences in the DFT code, 2 runs (117 atoms): 477 to 485 s each on 16 vCPUs (AMD EPYC).", "r²SCAN+rVV10 force constants by finite differences in the DFT code (16 atoms): 1,580 s on 8 vCPUs (Intel Xeon).", "rev-vdW-DF2 single point, with a search for lower electronic states, 2 runs (101 to 117 atoms): 30 to 38 s each on 16 vCPUs (AMD EPYC).", "optB88-vdW single point, with a search for lower electronic states, 2 runs (101 to 117 atoms): 29 to 45 s each on 16 vCPUs (AMD EPYC).", "HSE06-D3(BJ) single point, with a search for lower electronic states (101 atoms): 13 s on one H200.", "ωB97M-V single point, with a search for lower electronic states (101 atoms): 31 s on one H200.", "rev-vdW-DF2 single point of a molecule in the DFT code, with a search for lower electronic states (16 atoms): 38 s on 8 vCPUs (Intel Xeon).", "optB88-vdW single point of a molecule in the DFT code, with a search for lower electronic states (16 atoms): 37 s on 8 vCPUs (Intel Xeon).", "HSE06-D3(BJ) single point of a molecule in the DFT code, with a search for lower electronic states (16 atoms): 57 s on 8 vCPUs (Intel Xeon).", "ωB97M-V single point of a molecule in the DFT code, with a search for lower electronic states (16 atoms): 150 s on 8 vCPUs (Intel Xeon).", "HSE06-D3(BJ) single point, with a search for lower electronic states (117 atoms): 495 s on 16 vCPUs (Intel Xeon).", "ωB97M-V single point, with a search for lower electronic states (117 atoms): 694 s on 16 vCPUs (AMD EPYC)."]}